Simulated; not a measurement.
{"formula": "CdHCl", "space_group": "P2_1/c", "property": "electric field gradients and quadrupole couplings", "method": {"name": "r²SCAN", "program": "dft", "known_error": "In our tests on 74 crystals, 83 quadrupole couplings of various elements lay typically 10% from the measured ones, and within 25% four times in five, though small ones can be far off."}, "notes": ["The gradients are for atoms at rest. Vzz is the tensor's principal value of largest size. A coupling is the size of eQVzz/h, for the isotope's tabulated quadrupole moment Q (Stone, IAEA, INDC(NDS)-0833, 2021).", "Our tests had no ²H.", "The remaining notes are on the crystal's structure and ground state.", "The gap in r²SCAN is typically 20 to 30% too narrow, by our tests."], "values": {"sites": {"Cd": {"Vzz_1e21_V_per_m2": -15.1, "asymmetry": 0.51}, "H": {"Vzz_1e21_V_per_m2": 3.23, "asymmetry": 0.01, "isotope": "2H", "quadrupole_coupling_size_MHz": 0.223, "highest_NQR_line_MHz": 0.168}, "Cl": {"Vzz_1e21_V_per_m2": -4.33, "asymmetry": 0.28, "Vzz_axis": "at 76° to its shortest bond (to Cd)", "isotope": "35Cl", "quadrupole_coupling_size_MHz": 8.55, "highest_NQR_line_MHz": 4.33}}}, "structure": {"cell": {"a": 4.103, "b": 10.786, "c": 7.003, "beta": 125.87}, "sites": [["Cd", "4e", 0.015, 0.1226, 0.0168], ["H", "4e", 0.0773, 0.5136, 0.9943], ["Cl", "4e", 0.4802, 0.2225, 0.48]], "relaxed_in": "r²SCAN", "starting_structure": "a calculated one from the Alexandria database"}, "ground_state": {"method": "r²SCAN", "program": "dft", "energy_above_hull_meV_per_atom": 38, "magnetic_order": "none"}, "notes_on_the_results": {"notes": ["By Löwdin's projections, Cl's p orbital along the axis of Vzz holds 1.94 electrons, and the two across it 1.89 each on average. These counts move charge from anions to cations, so they compare only between sites with like neighbours, and to about 0.03 electron. In our tests an imbalance of under 0.2 electron followed the gradient poorly."]}, "run_times": {"this_property": ["r²SCAN single point with electric field gradients (12 atoms, 162 k-points): 22 s on 4 vCPUs (Intel Xeon).", "r²SCAN single point (12 atoms, 162 k-points): 33 s on 4 vCPUs (Intel Xeon).", "Together these used 3.7 vCPU-minutes."]}}